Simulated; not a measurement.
{"formula": "NiB2S4O16", "space_group": "C2/c", "property": "magnetic ground state among collinear orders", "method": {"name": "r²SCAN+U (U = 2.4 eV on Ni)", "program": "dft", "known_error": "On oxides and halides with a U in our tests, it told rightly whether a magnet has a net moment or is an antiferromagnet in 158 of 184, missed measured ordered moments by 0.3 μB on average, and gave an order to 10 of 11 that really have none. Its competing phases and elements may have used one too. Put on one zero, their energies agreed within 0.13 meV per atom in nine of ten, but about one magnetic run in fifty ended in another state."}, "notes": ["The moments are spins alone, and a site's is that within a sphere whose radius is about 0.4 of its atom's shortest bond.", "In our tests on oxides of divalent Mn or Ni, the gap in r²SCAN with a U was mostly too narrow, by up to 1.8 eV."], "caution": "Some of these results are doubtful; see the notes after them.", "values": {"magnetic_order": "ferromagnetic", "kind_of_order_is_decided_in_this_method": false, "net_moment_μB_per_formula_unit": 2.0, "magnetisation_T": 0.087, "site_moments_μB": {"Ni": 1.76}, "list_of_orders": [{"order": "spins opposed in all of the Ni–Ni pairs at 5.31 Å, none at 7.28 Å and half at 7.54 Å", "energy_meV_per_magnetic_atom": -0.6}, {"order": "spins opposed in all of the Ni–Ni pairs at 5.31 Å, half at 7.28 Å and all at 7.54 Å", "energy_meV_per_magnetic_atom": -0.6}, {"order": "spins opposed in all of the Ni–Ni pairs at 5.31 Å, half at 7.28 Å and none at 7.54 Å", "energy_meV_per_magnetic_atom": -0.6}, {"order": "spins opposed in all of the Ni–Ni pairs at 5.31 Å, all at 7.28 Å and half at 7.54 Å", "energy_meV_per_magnetic_atom": -0.6}, {"order": "parallel spins", "energy_meV_per_magnetic_atom": 0}]}, "structure": {"cell": {"a": 17.352, "b": 5.306, "c": 14.43, "beta": 125.8}, "sites": [["Ni", "4e", 0, 0.0917, 0.25], ["B", "8f", 0.2317, 0.2249, 0.1249], ["S", "8f", 0.1308, 0.0733, 0.6685], ["S", "8f", 0.1339, 0.4149, 0.9066], ["O", "8f", 0.0753, 0.289, 0.6092], ["O", "8f", 0.0767, 0.3628, 0.3737], ["O", "8f", 0.0852, 0.1767, 0.8709], ["O", "8f", 0.0938, 0.1043, 0.21], ["O", "8f", 0.15, 0.072, 0.0923], ["O", "8f", 0.1956, 0.447, 0.8641], ["O", "8f", 0.2036, 0.4196, 0.0366], ["O", "8f", 0.2333, 0.1431, 0.7693]], "relaxed_in": "r²SCAN+U (U = 2.4 eV on Ni)", "starting_structure": "a calculated one from the Open Quantum Materials Database"}, "ground_state": {"method": "r²SCAN+U", "program": "dft", "energy_above_hull_meV_per_atom": 0}, "notes_on_the_results": {"notes": ["By their coarse meshes of k-points, the list's energies can be several meV off.", "The lowest orders that were compared lie within 1 meV per magnetic atom of each other, so in this method the crystal would order only below about 10 K, if at all, unless other pairs of spins couple more strongly.", "The magnetic order is undecided, since the lowest states are too close to rank with confidence. One of them has opposed spins and no net moment, and the values are for another.", "No state is clearly lower than this one, of those found from ten collinear starts. The list's distances and energies, per Ni, are from rougher runs with fewer k-points, on the structure relaxed from parallel spins. With the full k-points, and relaxed only where that promised a gain, the best other state lies 0.6 meV per Ni lower. That is so slight that parallel spins are shown by convention. The gap depends on the order: in r²SCAN+U and on the same k-points, another state, with opposed spins and no net moment, has a gap that is 0.12 eV wider. The list leaves out further states, from 0.0 up."]}}